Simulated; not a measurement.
{"formula": "LaYGe2", "space_group": "Amm2", "property": "optical response and colour of a metal", "method": {"name": "r²SCAN", "program": "dft", "known_error": "In our tests on 21 metals, its reflectance near 633 nm missed the measured one by 4 percentage points in the median, but by 19 to 28 in copper, TiN and AuAl₂, and in an earlier test by 38 in VN."}, "notes": ["The spectrum is that of independent particles, without local fields or spin–orbit coupling. The free electrons' damping isn't calculated, but taken as 0.1 eV. The transitions between bands are smeared by 0.1 eV, and their lifetimes, which would smooth peaks and dips, are left out.", "A reflectance is a flat surface's at normal incidence, and the colour is that of its mirror reflection in daylight. They and ε are means over polarisations. The film is free-standing and has that mean ε, and the sunlight is AM1.5G. The sphere is far smaller than the wavelength, and a value for a range is a mean over photon energy. The dip is the lowest clear local minimum from 390 to 750 nm, and its place is only rough.", "These are the figures of the magnetic order that is given, and can change much with that order. The plasma energy and colour can be far off if the moments are false. r²SCAN misplaces the f levels of La, so the transitions from or to them are unreliable.", "The lowest plasmon is taken as the first energy at which ε₁ rises through zero with an ε₂ under 2, or under 5 if that zero is sharp. The strongest peak of energy loss can lie far higher. Over 8 eV ε₁ often grazes zero, so the plasmon can be many eV wide, and another zero could have counted. Its energy hasn't been tested against measurement."], "caution": "The crystal's structure or ground state is in some doubt; see the notes after the results.", "values": {"unscreened_plasma_energy_of_free_electrons_eV": 3.19, "least_unscreened_plasma_energy_over_polarisations_eV": 1.86, "polarisation_of_plasmon_and_onset": "along a", "lowest_plasmon_eV": 14.01, "interband_onset_eV": null, "reflectance_percent": {"450 nm": 47, "550 nm": 46, "633 nm": 43, "650 nm": 43}, "permittivity_at_633_nm": {"ε1": 9.1, "ε2": 15}, "dip_in_reflectance": {"wavelength_nm": 740, "reflectance_percent": 41}, "interband_ε2": {"0.5 eV": 25, "0.75 eV": 24, "1 eV": 22, "1.25 eV": 17, "1.5 eV": 14, "2 eV": 15, "3 eV": 14, "5 eV": 8.5}, "colour_CIELAB": {"L*": 73, "a*": -1, "b*": -1, "C*": 2}, "sunlight_absorbed_by_an_opaque_piece_percent": 52, "daylight_through_a_10_nm_film_percent": 28, "width_of_hyperbolic_range_eV": 0.05, "absorption_of_a_small_sphere_in_water_um2_per_um3": {"400 to 700 nm": 12, "700 to 1350 nm": 6.7}, "mean_interband_ε2_from_800_to_2500_nm": 20}, "structure": {"cell": {"a": 4.057, "b": 4.448, "c": 11.098}, "sites": [["La", "2a", 0, 0, 0], ["Y", "2b", 0.5, 0, 0.2757], ["Ge", "2a", 0, 0, 0.7243], ["Ge", "2b", 0.5, 0, 0.5636]], "relaxed_in": "r²SCAN", "starting_structure": "a calculated one from the Alexandria database"}, "ground_state": {"method": "r²SCAN", "program": "dft", "energy_above_hull_meV_per_atom": 50, "magnetic_order": "ferromagnetic", "kind_of_order_is_decided_in_this_method": false}, "notes_on_the_results": {"notes": ["The free electrons' plasma energy is 3.19 eV (4.5 along a, 1.9 along b and 2.5 along c). The plasmon is given for light polarised along a, where the crystal conducts best. That polarisation's ε₁ first rises through zero at 1.44 eV, but with an ε₂ of 14 that is too damped to count as a plasmon. The lowest zero that is sharp, or has little loss, is the plasmon at 14.01 eV.", "Up to 8 eV, the mean ε₂ of the transitions between bands has local peaks of 25 at 0.6 eV and 17 at 2.6 eV. For light polarised along a, the ε₂ of the transitions between bands is already over 1 at 0.3 eV, the lowest energy that is looked at, so no onset is given. A clear window, in which it stays under 1 just above the plasmon, is looked for only where the plasmon lies under 5 eV.", "At 633 nm, by axis, ε is 9.0 + 21i along a, 7.2 + 11i along b and 11 + 12i along c. Depending on the polarisation, it reflects 50% along a, 39% along b and 41% along c, a contrast of 11 points.", "The absorption of a small sphere of it in water has no strong, clear peak between 0.5 and 5 eV, but rises to 61 μm² per μm³ by 5 eV. The sphere's plasmon needs ε₁ near −3.5 and a small ε₂.", "From 0.62 eV to 0.67 eV the crystal is hyperbolic: ε₁ is negative for one polarisation and positive for another, and in both larger in size than ε₂. The loss matters least at 0.66 eV, where ε is −28 + 27i along a, 18 + 18i along b and 12 + 38i along c. Its lower end is set by the positive ε₁, and just beyond it ε is 18 + 18i along b. Its upper end is set by the negative ε₁, and just beyond it ε is −25 + 26i along a.", "The remaining notes are on the crystal's structure and ground state.", "The magnetic order is undecided, since a rougher run with opposed spins, which are slight within the atomic spheres, ended near or below parallel spins and wasn't followed up. DFT often gives a metal weak moments that the real one lacks, so this one's may not be real."]}, "run_times": {"this_property": ["r²SCAN single point with independent-particle optics (4 atoms, 2,048 k-points, 72 bands, k·p interpolation between the k-points, spin-polarised): 1.8 min on 16 vCPUs (AMD EPYC)."]}}